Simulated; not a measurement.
{"formula": "InICl2", "space_group": "P-1", "property": "refractive index and optical absorption", "method": {"name": "r²SCAN+rVV10 by independent particles, moved to HSE06's gap, without excitons, local fields, phonons or spin–orbit coupling", "program": "dft", "known_error": "In our tests on 54 crystals with direct gaps over 1.2 eV, it missed the refractive index measured below the gap by 3% on average, while Abbe numbers were about a quarter too high, and absorption near the edge was often only half the measured."}, "notes": ["Local fields would lower the index and the absorption most for light polarised perpendicular to its layers. In our tests on four layered semiconductors, that index less the one within the layers was 0.2 to 0.6 too high, so a large birefringence may be half the real one, and a small one many times too small or of the wrong sign. If p, d or f levels of I form a band edge, spin–orbit coupling mixes them, which can shrink the spread between polarisations.", "The onsets share the error of HSE06's gap. In our tests on 31 oxides and halides of Zn, Cd, Ga, In, Ge, Sn or Sb, HSE06's gap was nearly always narrower than the measured one, by 0.55 eV on average.", "The remaining notes are on the crystal's structure and ground state.", "The gap of a halide in r²SCAN+rVV10 is typically 25 to 35% too narrow, by our tests.", "With spin–orbit coupling a gap in r²SCAN+rVV10 is usually too narrow, so it needn't be nearer the real one than the gap without."], "caution": "Some of these results are doubtful; see the notes after them.", "structure": {"cell": {"a": 6.438, "b": 6.844, "c": 7.553, "alpha": 62.76, "beta": 65.23, "gamma": 62.14}, "sites": [["In", "2i", 0.1676, 0.1652, -0.0004], ["I", "2i", 0.2507, 0.5984, 0.7362], ["Cl", "2i", 0.0703, 0.7871, 0.2242], ["Cl", "2i", 0.4427, 0.0539, 0.2199]], "relaxed_in": "r²SCAN+rVV10", "starting_structure": "a calculated one from the Open Quantum Materials Database"}, "values": {"refractive_index_at_long_wavelengths": 1.99, "electronic_permittivity": 3.96, "refractive_index_at_589_nm": 2.06, "refractive_index_at_589_nm_by_polarisation": {"at 35° from c": 1.95, "at 21° from b": 2.09, "at 56° from c": 2.15}, "birefringence_at_long_wavelengths": 0.156, "birefringence_at_589_nm": 0.203, "abbe_number": 17, "onset_of_direct_absorption_at_1_per_μm_eV": 3.62, "onset_above_band_gap_eV": 0.06, "onset_of_direct_absorption_at_10_per_μm_eV": 3.88, "direct_absorption_at_589_nm_per_μm": 0, "efficiency_of_an_ideal_solar_cell_0.5_μm_thick_by_direct_absorption_percent": 0.8}, "ground_state": {"method": "r²SCAN+rVV10", "program": "dft", "energy_above_hull_meV_per_atom": 9, "magnetic_order": "none"}, "notes_on_the_results": {"notes": ["Every transition is moved up by 0.54 eV, which makes the least direct gap 3.59 eV, as in HSE06. The band gap in HSE06 is 3.56 eV, and without phonons nothing is absorbed between the two.", "The transition across r²SCAN+rVV10's least direct gap, at Γ, is allowed: its Kane energy 2|p|²/m is 1.55 eV, as a mean over polarisations.", "Some polarisation reaches 1 per μm at 3.59 eV, and at 3.84 eV all of them do, a spread of 0.25 eV. The first polarisation lies at 30° from c and the last at 54° from b, 85° apart.", "Up to 11 eV, the mean ε₂, smoothed by 0.1 eV, has peaks of 3.1 at 4.1 eV, 2.3 at 5.9 eV and 6.6 at 7.8 eV.", "Spin–orbit coupling, which is left out, narrows the least direct gap by 0.18 eV, and may move the onsets by as much."]}, "run_times": {"this_property": ["HSE06 single point with band energies (8 atoms, 48 k-points, bands at 7 k-points): 26 s on 16 vCPUs (Intel Xeon).", "r²SCAN+rVV10 single point with independent-particle optics (8 atoms, 80 k-points, 89 bands, k·p interpolation between the k-points): 74 s on 4 vCPUs (Intel Xeon).", "r²SCAN+rVV10 single point with independent-particle optics (8 atoms, 80 k-points, 1 k-point for the optics, 19 empty bands): 35 s on 4 vCPUs (Intel Xeon).", "Together these used 14 vCPU-minutes."]}}